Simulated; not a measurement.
{"material": "amorphous SiO₂/largely crystalline HfO₂ with an oxide layer of 75% V and 25% Y", "family": "dipole layers between amorphous silica and largely crystalline hafnia", "design": {"dopant": "V", "codopant": "Y", "share": 25}, "added_cations_1e14_per_cm2": {"V": 5.44, "Y": 1.81}, "method": "Learned potentials made this structure. NEP89 quenched the two films, and PET-MAD relaxed them, and then, with every mass set to 25 u, melted the middle of the stack at 5000 K, held it at 3200 K for 4.5 ps, cooled it to 1400 K in 9 ps and then to 100 K, and relaxed it. r²SCAN at 500 eV (PAW, Γ point, dipole correction) then relaxed it for up to 12 steps, towards 0.12 eV/Å. Atoms tagged 0 stayed where the potentials put them, and those tagged 2 moved as one body. The undoped stacks' and crystalline oxides' values were calculated beforehand in the DFT code, with the same PAW files. A threshold shift is the vacuum step of a blank, which is the same stack with a layer of HfO₂, less this stack's.", "check_against_measurements": "This method missed its check: for six elements, differences between mean shifts were 0.32 V off, where 0.25 was allowed and predicting no change gives 0.44. That supports a large change's direction, and not its size. The other quantities are unchecked. No measured shift was compared for V. Measured with Y alone, in other stacks: −0.14 V for 0.1 nm of its oxide, and −0.22 V for 0.7 nm (Zheng et al., IEEE Transactions on Electron Devices, 2022).", "limits": "There is no silicon channel, gate metal or fixed charge, and the layer was put at the interface by hand. The potentials have no explicit long-range electrostatics. PET-MAD's energies favour large dipoles more than r²SCAN's do, so it probably exaggerates differences between layers. The slab's free faces can set its gap. The melt's height is fixed by an assumed volume for each oxide, which the added thickness mostly repeats.", "note": "This is one small glass. Its step scatters from glass to glass by 0.6 to 1.2 V, depending on the layer, so only the mean of many is a prediction. A state's shares are as the DFT code divides it among the atoms, and another division would give other shares.", "zero_of_the_shifts": "The blank only adds HfO₂ to HfO₂, which should shift nothing, yet its vacuum step lies 0.26 ± 0.05 V from that of the stack with no layer, for an unknown cause. So the zero of these shifts is unsure by about that much, and those from the blank were mostly more negative than the measured ones.", "threshold_shift_of_all_cells_V": {"mean": -0.318, "standard_error": 0.074, "cells": 126, "mean_from_the_stack_with_no_layer": -0.05}, "r2SCAN": {"vacuum_step_hafnia_less_silica_eV": -1.039, "slab_gap_eV": 2.536, "highest_filled_state_shares": {"Si": 0.0, "O": 0.95, "Hf": 0.05, "V": 0.0, "Y": 0.0}, "lowest_empty_state_shares": {"Si": 0.0, "O": 0.25, "Hf": 0.01, "V": 0.74, "Y": 0.0}, "threshold_shift_V": -0.489, "largest_force_left_eV_per_angstrom": 0.07, "dopants": {"V": {"effective_coordination_number": 3.92, "oxygen_bond_angstrom": 1.722, "share_of_its_oxygens_on_Si": 0.19, "share_of_its_oxygens_on_Hf": 0.38}, "Y": {"effective_coordination_number": 5.5, "oxygen_bond_angstrom": 2.28, "share_of_its_oxygens_on_Si": 0.25, "share_of_its_oxygens_on_Hf": 0.33}}, "Si_O_Si_bridges": 45, "oxygens_on_one_Si": 6, "O_O_bonds": 0}, "structure_from_the_learned_potentials": {"cell_angstrom": [10.5, 10.5, 30.0], "elements": "Si O O O O O O O O O Si O Si O O Si Si Si O O O O Si O O O O O Si O O Si O O O Si Si O O O O O O O O Si O Si O O Si Si Si O Si Si Si Si O O Si O O Si O O O Si O O Si O O O Hf Hf Hf O O Hf Hf O O O O Hf O O O Hf O O Hf O O O Hf O O Hf Hf Hf O Hf O O O O Hf O Hf O O O Hf Hf O O O O Hf O Hf O Hf O O O O Hf O O O O O O O Hf O O O O Hf Hf O V V O V O O O O O O V O O Y O O V O Y O O V O O O", "tags": "10111111100010110000100100100100111111000100100010111111100011001100011121121111111122221112121212122121122122222111212221212212122211211121122211111111111111111111111111", "positions_angstrom": [[6.838, 4.339, 11.667], [1.604, 3.578, 8.727], [9.016, 1.613, 9.743], [5.127, 9.535, 17.255], [7.708, 5.599, 12.093], [8.162, 9.7, 9.933], [7.025, 0.308, 12.128], [5.974, 4.625, 10.322], [5.666, 9.199, 10.564], [5.848, 6.997, 9.09], [1.526, 3.075, 7.194], [8.261, 9.441, 5.463], [9.247, 2.298, 11.169], [1.726, 1.472, 7.129], [9.921, 6.916, 12.026], [0.601, 8.004, 11.884], [8.939, 3.014, 6.109], [4.393, 4.19, 7.136], [9.164, 0.213, 7.586], [5.529, 4.785, 6.078], [4.089, 0.787, 10.604], [5.599, 0.946, 6.292], [9.341, 0.075, 5.968], [0.256, 9.317, 12.759], [7.541, 5.536, 7.647], [2.897, 3.779, 6.531], [5.142, 2.014, 17.109], [0.413, 10.182, 5.707], [8.28, 0.438, 8.907], [1.995, 7.264, 12.318], [4.138, 5.215, 8.369], [7.196, 8.347, 6.095], [10.338, 3.447, 10.862], [7.628, 8.207, 11.957], [1.516, 0.454, 10.151], [10.205, 0.168, 13.449], [1.637, 9.43, 9.559], [4.026, 6.346, 10.806], [1.435, 9.415, 7.947], [3.192, 10.084, 6.058], [8.231, 4.339, 5.406], [9.754, 1.294, 12.339], [5.116, 2.912, 7.832], [6.744, 0.899, 8.621], [8.387, 6.746, 9.842], [7.1, 5.345, 6.088], [7.702, 2.66, 7.133], [7.386, 6.855, 8.591], [3.107, 8.909, 10.01], [7.171, 6.848, 5.408], [1.331, 3.747, 10.306], [4.968, 5.763, 9.653], [2.609, 1.194, 11.132], [7.826, 3.016, 11.673], [4.409, 9.868, 9.871], [8.42, 6.896, 11.464], [7.117, 9.537, 11.19], [1.708, 10.411, 6.69], [7.702, 8.119, 7.625], [9.097, 1.572, 5.317], [4.3, 3.922, 13.585], [3.294, 4.888, 12.783], [4.488, 10.1, 8.287], [6.295, 1.896, 7.43], [0.613, 8.449, 10.313], [2.413, 0.75, 12.66], [5.653, 8.899, 6.113], [4.717, 10.113, 6.678], [10.487, 3.394, 6.62], [2.407, 2.783, 11.026], [2.738, 5.956, 11.7], [1.656, 5.259, 10.729], [4.604, 6.004, 24.682], [1.014, 6.085, 20.973], [4.858, 5.837, 19.319], [6.043, 9.508, 23.156], [10.212, 2.372, 19.245], [3.668, 9.547, 20.908], [9.707, 1.824, 17.075], [7.6, 0.886, 20.614], [2.568, 7.774, 20.609], [5.23, 6.278, 17.292], [9.353, 8.137, 19.679], [6.266, 6.021, 20.943], [2.162, 6.006, 24.631], [0.792, 2.507, 23.15], [9.855, 9.506, 24.682], [4.928, 0.757, 22.864], [3.628, 4.232, 18.906], [4.933, 2.469, 19.21], [9.204, 0.403, 19.552], [10.177, 7.757, 22.868], [5.084, 9.545, 19.38], [4.929, 7.756, 22.869], [3.547, 2.532, 20.742], [10.178, 4.257, 22.866], [0.175, 9.57, 19.069], [2.162, 2.507, 24.624], [3.145, 0.745, 15.743], [8.708, 4.255, 24.259], [6.046, 2.506, 23.161], [7.599, 4.174, 20.442], [9.855, 6.006, 24.682], [7.648, 7.59, 20.55], [3.49, 5.9, 20.826], [4.928, 4.255, 22.868], [2.204, 0.754, 22.669], [0.739, 0.762, 14.549], [0.794, 6.007, 23.156], [2.162, 9.51, 24.629], [3.456, 4.254, 24.256], [7.413, 2.509, 24.638], [7.456, 4.252, 22.675], [6.308, 0.807, 19.16], [2.276, 4.212, 20.495], [10.42, 6.26, 19.221], [7.456, 0.762, 22.675], [1.166, 0.881, 18.972], [7.455, 7.756, 22.674], [4.603, 9.506, 24.68], [3.456, 0.755, 24.254], [6.137, 4.203, 19.093], [6.042, 6.005, 23.158], [6.592, 7.993, 18.933], [3.457, 7.755, 24.258], [7.413, 9.51, 24.629], [6.59, 9.483, 21.011], [2.206, 4.258, 22.67], [1.093, 9.562, 20.97], [8.708, 7.756, 24.258], [9.856, 2.505, 24.679], [10.177, 0.756, 22.864], [5.709, 0.285, 15.035], [0.659, 4.254, 19.148], [4.604, 2.504, 24.683], [1.023, 2.464, 20.994], [8.79, 5.795, 20.439], [2.475, 0.78, 20.557], [7.413, 6.007, 24.631], [8.836, 2.596, 20.764], [6.882, 4.221, 16.466], [2.206, 7.756, 22.674], [0.793, 9.506, 23.154], [8.709, 0.756, 24.259], [6.457, 6.567, 15.085], [2.381, 1.513, 14.314], [9.475, 6.205, 16.403], [8.568, 3.487, 18.417], [8.45, 3.271, 16.564], [9.399, 4.445, 15.776], [5.852, 3.966, 12.914], [4.059, 7.743, 19.212], [0.468, 6.335, 17.142], [4.429, 4.586, 15.061], [1.969, 3.034, 14.497], [5.722, 5.369, 15.943], [8.502, 6.333, 17.78], [4.256, 2.309, 13.666], [6.959, 8.096, 16.77], [3.821, 0.678, 19.002], [7.918, 10.138, 16.887], [4.765, 0.537, 16.385], [1.31, 7.825, 19.026], [6.552, 1.668, 13.619], [10.444, 9.745, 16.987], [6.263, 2.52, 21.014], [9.308, 0.244, 16.244], [8.961, 10.385, 14.471], [8.956, 7.51, 15.531], [7.916, 2.207, 15.354]]}, "structure_after_r2SCAN": {"cell_angstrom": [10.5, 10.5, 30.0], "elements": "Si O O O O O O O O O Si O Si O O Si Si Si O O O O Si O O O O O Si O O Si O O O Si Si O O O O O O O O Si O Si O O Si Si Si O Si Si Si Si O O Si O O Si O O O Si O O Si O O O Hf Hf Hf O O Hf Hf O O O O Hf O O O Hf O O Hf O O O Hf O O Hf Hf Hf O Hf O O O O Hf O Hf O O O Hf Hf O O O O Hf O Hf O Hf O O O O Hf O O O O O O O Hf O O O O Hf Hf O V V O V O O O O O O V O O Y O O V O Y O O V O O O", "tags": "10111111100010110000100100100100111111000100100010111111100011001100011121121111111122221112121212122121122122222111212221212212122211211121122211111111111111111111111111", "positions_angstrom": [[6.805, 4.358, 11.663], [1.604, 3.578, 8.727], [9.003, 1.636, 9.713], [5.002, 9.624, 17.206], [7.664, 5.619, 12.111], [8.159, 9.7, 9.928], [7.014, 0.332, 12.091], [5.939, 4.64, 10.323], [5.642, 9.214, 10.56], [5.848, 6.997, 9.09], [1.526, 3.075, 7.194], [8.261, 9.441, 5.463], [9.217, 2.336, 11.133], [1.726, 1.472, 7.129], [9.894, 6.928, 12.024], [0.558, 8.033, 11.877], [8.939, 3.014, 6.109], [4.393, 4.19, 7.136], [9.164, 0.213, 7.586], [5.529, 4.785, 6.078], [4.063, 0.821, 10.586], [5.599, 0.946, 6.292], [9.341, 0.075, 5.968], [0.19, 9.336, 12.756], [7.541, 5.536, 7.647], [2.897, 3.779, 6.531], [5.026, 2.102, 17.029], [0.413, 10.182, 5.707], [8.28, 0.438, 8.907], [1.961, 7.302, 12.297], [4.138, 5.215, 8.369], [7.196, 8.347, 6.095], [10.308, 3.487, 10.833], [7.596, 8.219, 11.948], [1.491, 0.487, 10.121], [10.132, 0.206, 13.409], [1.613, 9.455, 9.559], [3.993, 6.388, 10.776], [1.435, 9.415, 7.947], [3.192, 10.084, 6.058], [8.231, 4.339, 5.406], [9.731, 1.324, 12.284], [5.116, 2.912, 7.832], [6.744, 0.899, 8.621], [8.377, 6.739, 9.849], [7.1, 5.345, 6.088], [7.702, 2.66, 7.133], [7.386, 6.855, 8.591], [3.081, 8.944, 10.026], [7.171, 6.848, 5.408], [1.307, 3.775, 10.295], [4.95, 5.78, 9.649], [2.578, 1.221, 11.113], [7.798, 3.049, 11.629], [4.389, 9.891, 9.872], [8.39, 6.906, 11.472], [7.098, 9.549, 11.175], [1.708, 10.411, 6.69], [7.702, 8.119, 7.625], [9.097, 1.572, 5.317], [4.241, 3.948, 13.544], [3.252, 4.92, 12.736], [4.488, 10.1, 8.287], [6.295, 1.896, 7.43], [0.577, 8.481, 10.309], [2.356, 0.762, 12.632], [5.653, 8.899, 6.113], [4.717, 10.113, 6.678], [10.487, 3.394, 6.62], [2.374, 2.813, 11.03], [2.702, 5.999, 11.665], [1.628, 5.295, 10.692], [4.451, 6.132, 24.601], [0.857, 6.219, 20.884], [4.712, 5.963, 19.246], [5.89, 9.635, 23.074], [10.071, 2.49, 19.177], [3.519, 9.669, 20.837], [9.586, 1.914, 17.003], [7.45, 1.01, 20.533], [2.409, 7.897, 20.526], [5.127, 6.392, 17.216], [9.194, 8.257, 19.577], [6.118, 6.146, 20.865], [2.009, 6.134, 24.55], [0.639, 2.634, 23.069], [9.702, 9.634, 24.601], [4.775, 0.885, 22.783], [3.482, 4.364, 18.825], [4.791, 2.589, 19.133], [9.065, 0.526, 19.496], [10.024, 7.884, 22.786], [4.942, 9.656, 19.323], [4.776, 7.883, 22.787], [3.398, 2.66, 20.656], [10.025, 4.385, 22.785], [0.024, 9.691, 18.995], [2.009, 2.635, 24.542], [3.036, 0.782, 15.695], [8.555, 4.383, 24.178], [5.892, 2.634, 23.079], [7.44, 4.299, 20.372], [9.702, 6.134, 24.6], [7.501, 7.71, 20.471], [3.34, 6.024, 20.752], [4.775, 4.383, 22.786], [2.051, 0.882, 22.587], [0.659, 0.823, 14.496], [0.64, 6.135, 23.075], [2.009, 9.638, 24.547], [3.303, 4.382, 24.175], [7.26, 2.637, 24.557], [7.303, 4.38, 22.594], [6.174, 0.927, 19.076], [2.132, 4.341, 20.41], [10.272, 6.384, 19.121], [7.303, 0.89, 22.594], [1.023, 0.999, 18.893], [7.302, 7.884, 22.593], [4.45, 9.633, 24.598], [3.303, 0.882, 24.172], [5.995, 4.322, 19.008], [5.889, 6.133, 23.076], [6.446, 8.1, 18.863], [3.304, 7.882, 24.176], [7.26, 9.638, 24.547], [6.439, 9.605, 20.929], [2.053, 4.386, 22.588], [0.938, 9.685, 20.885], [8.554, 7.884, 24.177], [9.703, 2.633, 24.598], [10.024, 0.884, 22.783], [5.61, 0.316, 14.985], [0.518, 4.38, 19.072], [4.45, 2.632, 24.601], [0.873, 2.586, 20.912], [8.625, 5.916, 20.308], [2.328, 0.904, 20.476], [7.26, 6.135, 24.549], [8.679, 2.728, 20.676], [6.763, 4.285, 16.407], [2.052, 7.884, 22.592], [0.64, 9.634, 23.073], [8.555, 0.884, 24.177], [6.387, 6.6, 15.014], [2.295, 1.568, 14.274], [9.33, 6.324, 16.288], [8.45, 3.603, 18.308], [8.345, 3.36, 16.484], [9.265, 4.552, 15.686], [5.804, 3.969, 12.892], [3.904, 7.864, 19.138], [0.308, 6.452, 17.058], [4.345, 4.624, 15.015], [1.898, 3.091, 14.472], [5.619, 5.439, 15.889], [8.325, 6.471, 17.642], [4.167, 2.338, 13.626], [6.824, 8.176, 16.687], [3.682, 0.793, 18.93], [7.789, 10.221, 16.826], [4.66, 0.612, 16.329], [1.159, 7.949, 18.941], [6.48, 1.677, 13.579], [10.327, 9.845, 16.905], [6.108, 2.64, 20.929], [9.176, 0.336, 16.181], [8.863, 10.462, 14.407], [8.848, 7.642, 15.415], [7.818, 2.262, 15.286]]}, "run_times": ["melt and quench of 2 cells with the learned potential PET-MAD, 64 runs (170 atoms): 2,615 to 6,395 s each on 4 vCPUs (AMD EPYC, Intel Xeon).", "r²SCAN relaxation, 128 runs (170 atoms): 99 to 728 s each on 16 vCPUs (AMD EPYC, Intel Xeon).", "HSE06 single point, 4 runs (170 atoms): 606 to 1,028 s each on 16 vCPUs (AMD EPYC, Intel Xeon)."]}